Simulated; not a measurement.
{"formula": "KTaSBr4", "space_group": "C2", "property": "spin–orbit splittings at the band edges", "method": {"name": "r²SCAN with spin–orbit coupling", "program": "dft", "known_error": "In our tests on 11 semiconductors with no atom heavier than tellurium, r²SCAN's split-off energies were typically 5% under the measured ones (in Carrier and Wei, arXiv:cond-mat/0403409), while its gaps are usually too narrow, and its spin splittings have had only one test against measurement (Sakano et al., arXiv:1205.3005)."}, "notes": ["The bands, and so the gap, were made self-consistent with spin–orbit coupling, with no atom moved.", "Coordinates of k are in the reciprocal axes of the conventional cell.", "The remaining notes are on the crystal's structure and ground state.", "The gap of a halide in r²SCAN+rVV10 is typically 25 to 35% too narrow, by our tests."], "caution": "The crystal's structure or ground state is in some doubt; see the notes after the results.", "values": {"r²SCAN_gap_without_the_coupling_eV": 2.19, "r²SCAN_gap_with_the_coupling_eV": 2.12, "valence_top_at": "near k = (0.81, 0.42, 0.11)", "conduction_bottom_at": "near k = (0.86, 0, 0.01)", "valence_spin_splitting_meV": 31, "conduction_spin_splitting_meV": 29, "conduction_spin_splitting_coefficient_α_eV_Å": 0.21}, "structure": {"cell": {"a": 12.18, "b": 4.993, "c": 7.252, "beta": 109.35}, "sites": [["K", "2a", 0, 0, 0], ["Ta", "2b", 0, 0.5766, 0.5], ["S", "2b", 0, 0.011, 0.5], ["Br", "4c", 0.146, 0.4948, 0.3262], ["Br", "4c", 0.1594, 0.4928, 0.8239]], "relaxed_in": "r²SCAN+rVV10", "starting_structure": "a calculated one, made by putting other elements into a structure from the Materials Project or the Crystallography Open Database and relaxing it with the learned potential PET-OMat"}, "ground_state": {"method": "r²SCAN+rVV10", "program": "dft", "energy_above_hull_meV_per_atom": 24, "magnetic_order": "none"}, "notes_on_the_results": {"notes": ["Without the coupling, neither edge is a threefold level that lies clear of the other bands, so no split-off energy is given.", "Spins at the valence edge: the band's two branches lie 31 meV apart, with their spins roughly along [2 0 1]. The edge is a valley away from the k-points at which time reversal makes them meet, so it has no linear coefficient. Of such points the band comes nearest to the edge at the zone-boundary point k = (0.5, 0.5, 0), 71 meV lower, near which its branches part by 2αk, with α of 0.16 eV Å roughly along [2 −2 1] and 0.10 across it.", "Spins at the conduction edge: the band's two branches lie 29 meV apart. The edge lies 0.073 Å⁻¹ from the zone-boundary point k = (1, 0, 0), where time reversal makes them meet, and 5.9 meV lower than the band there. Near that point they part by 2αk, with a linear coefficient α of 0.21 eV Å roughly along [3 0 −1] and next to nothing across it. The spins keep mostly to one axis, roughly along [1 0 −2]. Their component along it makes up 100% of their squared length, with each direction of k weighted by its splitting squared. Rashba's pattern makes up 14% of the spins' squared length, with the same weights.", "The remaining notes are on the crystal's structure and ground state.", "The crystal's strongest bonds, judged by their lengths, formed layers before its relaxation, and now form a three-dimensional network."]}, "run_times": {"this_property": ["r²SCAN single point, 2 runs (7 atoms): 11 s (50 k-points) and 25 s (200 k-points) on 4 vCPUs (Intel Xeon).", "r²SCAN single point with band energies, 3 runs (7 atoms, 50 k-points): from 20 s (bands at 15 k-points) to 43 s (bands at 52 k-points) on 4 vCPUs (Intel Xeon), summing to 92 s.", "r²SCAN+SOC single point with band energies (7 atoms, 50 k-points, with a search for the band edges over many further k-points): 30 s on 16 vCPUs (Intel Xeon).", "Together these used 17 vCPU-minutes."]}}